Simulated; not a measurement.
{"formula": "Lu2Ge2O7", "space_group": "Fd-3m", "property": "phonon spectrum", "method": {"name": "harmonic phonons by finite displacements in r²SCAN", "program": "The DFT code for the forces and phonopy 4.13 for the interpolation, with our own scripts for the force constants and sums", "known_error": "In our tests of r²SCAN on insulators without moments, the highest optical frequency at Γ, without any longitudinal shift, was typically 1.3% from the measured one (91 crystals) and the entropy at 298 K 1.2% (62), with nine in ten within about 6 and 4%, but one soft polar mode was 30% too low."}, "notes": ["The force constants are from frozen waves at 3 distinct wavevectors, on a superlattice that is at least 13 Å across.", "The LO–TO splitting is from Born charges and ε∞ found by perturbation theory with r²SCAN.", "The sums over the modes are given whether or not the crystal survives to each temperature, and leave out anharmonicity and thermal expansion.", "An instability between the calculated wavevectors could be missed, as could a weak one to a uniform strain.", "The Debye temperature is that of a Debye spectrum with the same mean frequency, and can lie far from the usual one, which rests on the sound waves.", "The dispersion's lines are in the reciprocal axes of the conventional cell, and run from Γ up to the wave that doubles the primitive cell. A point with * is interpolated, which is least sure for the lowest branches, and can make a real mode imaginary. At ζ = 0 the longitudinal modes have their shift for that direction.", "The remaining notes are on the crystal's structure and ground state.", "The gap in r²SCAN is typically 20 to 30% too narrow, by our tests."], "values": {"has_imaginary_modes": false, "highest_frequency_cm-1": 808, "optical_frequencies_at_gamma_cm-1": [52, 52, 52, 96, 96, 119, 119, 119, 142, 142, 142, 213, 213, 213, 261, 261, 262, 269, 269, 269, 284, 284, 284, 337, 340, 340, 340, 351, 351, 351, 397, 397, 403, 403, 403, 408, 408, 408, 468, 468, 490, 490, 490, 495, 495, 495, 539, 539, 539, 562, 570, 614, 614, 614, 637, 637, 637, 733, 733, 733, 783, 783, 783], "frequencies_at_zone_boundary_cm-1": {"L": [53, 68, 68, 78, 78, 98, 98, 126, 134, 134, 143, 143, 169, 197, 223, 223, 223, 225, 236, 236, 259, 266, 266, 282, 282, 297, 318, 328, 330, 330, 334, 359, 359, 373, 373, 408, 408, 413, 432, 432, 466, 466, 477, 477, 490, 499, 499, 499, 540, 557, 566, 570, 570, 596, 613, 616, 616, 640, 640, 697, 700, 700, 733, 794, 794, 800], "X": [64, 64, 79, 79, 88, 88, 119, 119, 126, 126, 159, 159, 202, 202, 213, 213, 214, 214, 243, 243, 248, 248, 276, 276, 298, 298, 315, 315, 320, 320, 348, 348, 367, 367, 395, 395, 416, 416, 430, 430, 445, 445, 459, 459, 491, 491, 512, 512, 559, 559, 562, 562, 593, 593, 615, 615, 633, 633, 656, 656, 716, 716, 750, 750, 807, 807]}, "dispersion_cm-1": {"(ζ, 0, 0)": {"ζ = 0": [0, 0, 0, 52, 52, 52, 96, 96, 119, 119, 138, 142, 142, 145, 213, 213, 213, 261, 261, 262, 269, 269, 284, 284, 284, 297, 337, 340, 340, 340, 351, 351, 351, 397, 397, 403, 403, 408, 408, 408, 468, 468, 490, 490, 490, 495, 495, 495, 539, 539, 539, 562, 570, 579, 614, 614, 614, 637, 637, 718, 733, 733, 733, 783, 783, 783], "ζ = 1/2*": [54, 54, 63, 63, 63, 91, 103, 109, 127, 127, 148, 148, 159, 169, 204, 204, 226, 245, 251, 251, 257, 265, 280, 280, 296, 306, 319, 330, 336, 337, 342, 342, 363, 363, 393, 393, 408, 410, 410, 444, 454, 460, 481, 481, 492, 492, 501, 502, 546, 546, 562, 563, 579, 596, 607, 607, 618, 635, 635, 713, 723, 723, 728, 774, 797, 797], "ζ = 1": [64, 64, 79, 79, 88, 88, 119, 119, 126, 126, 159, 159, 202, 202, 213, 213, 214, 214, 243, 243, 248, 248, 276, 276, 298, 298, 315, 315, 320, 320, 348, 348, 367, 367, 395, 395, 416, 416, 430, 430, 445, 445, 459, 459, 491, 491, 512, 512, 559, 559, 562, 562, 593, 593, 615, 615, 633, 633, 656, 656, 716, 716, 750, 750, 807, 807]}, "(ζ, ζ, 0)": {"ζ = 0": [0, 0, 0, 52, 52, 52, 96, 96, 119, 119, 138, 142, 142, 145, 213, 213, 213, 261, 261, 262, 269, 269, 284, 284, 284, 297, 337, 340, 340, 340, 351, 351, 351, 397, 397, 403, 403, 408, 408, 408, 468, 468, 490, 490, 490, 495, 495, 495, 539, 539, 539, 562, 570, 579, 614, 614, 614, 637, 637, 718, 733, 733, 733, 783, 783, 783], "ζ = 1/2*": [58, 67, 71, 73, 79, 93, 103, 120, 132, 134, 148, 163, 166, 190, 199, 204, 221, 236, 246, 247, 258, 260, 274, 280, 290, 310, 313, 318, 326, 337, 342, 344, 368, 371, 381, 384, 413, 419, 433, 441, 448, 458, 472, 478, 496, 498, 500, 502, 548, 561, 561, 562, 572, 598, 610, 614, 617, 646, 647, 673, 705, 725, 730, 782, 795, 805], "ζ = 1": [64, 64, 79, 79, 88, 88, 119, 119, 126, 126, 159, 159, 202, 202, 213, 213, 214, 214, 243, 243, 248, 248, 276, 276, 298, 298, 315, 315, 320, 320, 348, 348, 367, 367, 395, 395, 416, 416, 430, 430, 445, 445, 459, 459, 491, 491, 512, 512, 559, 559, 562, 562, 593, 593, 615, 615, 633, 633, 656, 656, 716, 716, 750, 750, 807, 807]}, "(ζ, ζ, ζ)": {"ζ = 0": [0, 0, 0, 52, 52, 52, 96, 96, 119, 119, 138, 142, 142, 145, 213, 213, 213, 261, 261, 262, 269, 269, 284, 284, 284, 297, 337, 340, 340, 340, 351, 351, 351, 397, 397, 403, 403, 408, 408, 408, 468, 468, 490, 490, 490, 495, 495, 495, 539, 539, 539, 562, 570, 579, 614, 614, 614, 637, 637, 718, 733, 733, 733, 783, 783, 783], "ζ = 1/4*": [52, 52, 52, 64, 64, 90, 98, 98, 128, 128, 141, 141, 153, 170, 204, 216, 216, 249, 256, 256, 264, 264, 286, 286, 287, 291, 327, 335, 335, 337, 340, 359, 359, 368, 368, 404, 404, 410, 433, 433, 462, 462, 488, 488, 489, 494, 494, 498, 540, 555, 555, 561, 565, 589, 614, 614, 614, 639, 639, 707, 717, 717, 733, 790, 790, 793], "ζ = 1/2": [53, 68, 68, 78, 78, 98, 98, 126, 134, 134, 143, 143, 169, 197, 223, 223, 223, 225, 236, 236, 259, 266, 266, 282, 282, 297, 318, 328, 330, 330, 334, 359, 359, 373, 373, 408, 408, 413, 432, 432, 466, 466, 477, 477, 490, 499, 499, 499, 540, 557, 566, 570, 570, 596, 613, 616, 616, 640, 640, 697, 700, 700, 733, 794, 794, 800]}}, "density_of_states": {"bin_width_cm-1": 50, "percent_of_modes": [0, 9, 7, 5, 8, 8, 9, 7, 7, 9, 4, 8, 7, 2, 4, 3, 2]}, "mean_frequency_cm-1": 385, "mean_frequency_by_element_cm-1": {"Lu": 125, "Ge": 288, "O": 487}, "debye_temperature_of_the_mean_frequency_K": 738, "widest_gap_cm-1": 27, "branch_groups": [{"branches": 48, "range_cm-1": [0, 512], "kinetic_energy_percent": {"O": 51, "Lu": 25, "Ge": 24}}, {"branches": 18, "range_cm-1": [539, 808], "kinetic_energy_percent": {"O": 96}}], "zero_point_energy_meV_per_atom": 71.6, "vibrational_free_energy_meV_per_atom": {"50 K": 71, "100 K": 70, "200 K": 61, "298 K": 46, "600 K": -36, "1000 K": -199}, "vibrational_entropy_J_per_K_mol_atoms": {"50 K": 1.4, "100 K": 4.5, "200 K": 11.7, "298 K": 18.2, "600 K": 32.9, "1000 K": 44.9}, "isochoric_heat_capacity_J_per_K_mol_atoms": {"50 K": 2.7, "100 K": 6.9, "200 K": 14.1, "298 K": 18.4, "600 K": 22.9, "1000 K": 24.2}, "isochoric_specific_heat_at_298_K_J_per_g_K": 0.333, "mean_on_site_force_constant_N_per_m": {"Lu": 233, "Ge": 421, "O": 250}, "rms_displacement_along_one_axis_at_298_K_Å": {"Lu": 0.072, "Ge": 0.05, "O": 0.065}, "rms_displacement_along_one_axis_at_0_K_Å": {"Lu": 0.032, "Ge": 0.031, "O": 0.05}}, "measured": ["Measured on Lu2Ge2O7 (P43212): heat capacity 220 J/(mol K), or 20 J/(K·mol of atoms) (polycrystal, 298 K, DSC at 350-1000 K).", "Measured on Lu2Ge2O7 (P43212): heat capacity 220 J/(mol K) (polycrystal, 298 K, DSC at 350-1000 K)."], "structure": {"origin_choice": 2, "cell": {"a": 9.815}, "sites": [["Lu", "16c", 0, 0, 0], ["Ge", "16d", 0.5, 0.5, 0.5], ["O", "8a", 0.125, 0.125, 0.125], ["O", "48f", 0.4218, 0.125, 0.125]], "relaxed_in": "r²SCAN", "starting_structure": "a guess, made by putting other elements into another crystal's structure, and relaxing or resizing it with learned potentials"}, "ground_state": {"method": "r²SCAN", "program": "dft", "energy_above_hull_meV_per_atom": 0, "magnetic_order": "none"}, "notes_on_the_results": {"notes": ["The optical frequencies at Γ are without the shift of the longitudinal modes, which takes none above the highest.", "The zone's boundary is listed only where a wave doubles the cell. The softest mode there has 100% of its kinetic energy on Lu, and moves the atoms mostly across the wavevector. Lu moves furthest."]}, "run_times": {"this_property": ["r²SCAN single point (22 atoms, 4×4×4 k-mesh): 14 s on 4 vCPUs (AMD EPYC).", "r²SCAN single point, 19 runs: from 13 s (22 atoms, 4×4×4 k-mesh) to 36 s (44 atoms, 32 k-points) on 16 vCPUs (AMD EPYC), summing to 7.7 min.", "r²SCAN DFPT permittivity and Born charges with their ground state (22 atoms, 4×4×4 k-mesh, further k-points of its own for the field's response): 17 s on 16 vCPUs (AMD EPYC).", "phonopy, phonon spectrum and thermal properties from given force constants (22 atoms): 3 s on 4 vCPUs (AMD EPYC).", "phonopy, phonon density of states from given force constants (22 atoms): 3 s on 4 vCPUs (AMD EPYC).", "phonopy, phonon dispersion from given force constants (22 atoms): 2 s on 4 vCPUs (AMD EPYC).", "Together these used 2.1 vCPU-hours."]}}